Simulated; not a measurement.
{"formula": "RbCd(CO3)F", "space_group": "P-6m2", "property": "surface energy and band edges", "of": {"face": "(1 0 -1 0)", "terminations": ["CdF, with O at 0.19 Å beneath it as cut", "Rb, with 2 O at 0.83 Å beneath it as cut"]}, "method": {"name": "r²SCAN on a slab, with HSE06 for the band edges that are marked so", "program": "dft", "known_error": "In our tests on ten faces, ionisation energies were on average 0.4 eV off in HSE06 and 0.8 in r²SCAN, and up to 1.1 and 1.7 too low (MgO), and seven faces' affinities 0.3 and 0.4 eV off on average, and up to 0.9 and 1.2; the surface energy is untested."}, "notes": ["The band edges are the crystal's own, and leave out the face's states in the gap, which either side may hold.", "The cut breaks 8.6 Cd–O (2.55 Å), 8.6 Rb–F (2.94 Å) and 8.6 Rb–O (2.82 Å) bonds per nm², for the two new faces together.", "The slab's two sides differ, so its energy and stress are their means, and any pair of numbers is in the order of the terminations.", "The slab is bare and stoichiometric. A learned potential (PET-OMat) chose its cut and starting positions, from which r²SCAN relaxed it, with its middle held. A reconstruction may have been missed.", "The remaining notes are on the crystal's structure and ground state.", "The gap of an oxide of Zn, Cd, In or tetravalent Sn in r²SCAN is often half the real one."], "caution": "Some of these results are doubtful; see the notes after them.", "values": {"mean_surface_energy_J_per_m2": null, "ionisation_energy_eV": [6.54, 3.84], "electron_affinity_eV": [4.11, 1.41], "ionisation_energy_hse06_eV": [7.32, 4.7], "electron_affinity_hse06_eV": [3.73, 1.11], "filled_surface_states_above_valence_top_eV": 0.13, "mean_tensile_surface_stress_averaged_over_directions_N_per_m": 0.7, "outer_atoms_move_out_from_slab_middle_A": [{"Cd": -0.27, "F": -0.15}, {"Rb": -0.1}]}, "structure": {"cell": {"a": 5.086, "c": 4.561}, "sites": [["Rb", "1a", 0, 0, 0], ["Cd", "1d", "1/3", "2/3", 0.5], ["C", "1f", "2/3", "1/3", 0.5], ["O", "3k", 0.8122, 0.1878, 0.5], ["F", "1c", "1/3", "2/3", 0]], "relaxed_in": "r²SCAN", "starting_structure": "a calculated one from the Materials Cloud three-dimensional crystals database, as copied in the data set Massive Atomic Diversity", "slab": {"atoms": 42, "thickness_A": 26.4, "surface_cell": {"a": 4.56, "b": 5.09, "gamma": 90.0}}}, "ground_state": {"method": "r²SCAN", "program": "dft", "energy_above_hull_meV_per_atom": 43, "magnetic_order": "none"}, "notes_on_the_results": {"notes": ["Relaxed in a learned potential, the crystal would itself distort in this face's cell. That may have lowered the surface energy by up to 0.36 J/m², so it isn't given as a value. The slab's free planes may have distorted too, so its other values are less sure.", "The remaining notes are on the crystal's structure and ground state.", "The crystal lies 43 meV per atom above another structure of this formula, a measured one (COD 4003214) in space group P-6c2."]}, "run_times": {"this_property": ["The learned potential PET-OMat, first guess at the structure, which DFT may not use (7 atoms): 8 s on 4 vCPUs (AMD EPYC).", "The learned potential PET-OMat, screening and relaxations of candidate slabs, 3 runs (at most 128 atoms): from 1.9 min (1 face) to 13 min (12 faces) on 16 vCPUs (AMD EPYC), summing to 18 min.", "r²SCAN relaxation in a fixed cell, 7 runs (cell with vacuum): from 23 s (35 atoms, 16 k-points, 4 steps) to 96 s (70 atoms, 8 k-points, 9 steps) on 16 vCPUs, summing to 4.8 min.", "r²SCAN relaxation in a fixed cell (21 atoms, 16 k-points, cell with vacuum, 5 steps): 25 s on 4 vCPUs (Intel Xeon).", "r²SCAN single point, 13 runs: from 5 s (7 atoms, 96 k-points) to 65 s (42 atoms, 12 k-points, cell with vacuum) on 4 vCPUs (Intel Xeon), summing to 5.8 min.", "r²SCAN single point, 4 runs (cell with vacuum): from 23 s (42 atoms, 20 k-points) to 45 s (70 atoms, 12 k-points) on 16 vCPUs (Intel Xeon), summing to 2.2 min.", "r²SCAN single point with band energies, 4 runs (cell with vacuum): from 20 s (42 atoms, 20 k-points, bands at 28 k-points) to 2.0 min (70 atoms, 12 k-points, bands at 22 k-points) on 16 vCPUs, summing to 4.0 min.", "r²SCAN single point with band energies, 2 runs (7 atoms, bands at 1 k-point): 5 s (5×5×5 k-mesh) and 5 s (80 k-points) on 4 vCPUs (Intel Xeon).", "HSE06 single point with band energies (7 atoms, 5×5×5 k-mesh, bands at 1 k-point): 7 s on 16 vCPUs (AMD EPYC).", "HSE06 single point, 3 runs (cell with vacuum): from 13 s (21 atoms, 9 k-points) to 92 s (42 atoms, 6 k-points) on 16 vCPUs, summing to 2.0 min.", "Together these used 8.8 vCPU-hours.", "These runs were for 4 cuts of its faces together."]}}